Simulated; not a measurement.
{"step": "SiH2Cl2* → SiH2Cl* + Cl*", "covered_by": "CO*, 10 in the cell, or 8.6 a nm²", "face": "NiSi(111)", "about": "Part of a network of reactions for the thermal atomic layer deposition of NiSi on itself. The slab was cut from the crystal at rev-vdW-DF2's lattice (a = 5.156, b = 3.364, c = 5.600 Å), and is 8.2 Å thick, with its lowest 57% of atoms held and Ni and Si outermost. In rev-vdW-DF2 it had the lowest surface energy, by only 1 to 3%, of 39 endings of 9 low-index faces that aren't polar, each in its smallest cell, at chemical potentials midway between those of the film's equilibria with its two neighbouring solids. In rev-vdW-DF2's tests of this slab with Cl, CO and an adatom, a finer k-mesh than the energies' moved an energy of adsorption by up to 0.01 eV (0.8%), a wider cell (where the site was the same) by 0.009 eV (0.7%), and more held layers by 0.03 eV (2.3%), where the percentages are of those energies' mean size.", "method": "Plane-wave PAW DFT in our DFT code. rev-vdW-DF2 made the structures and vibrations, from starts that learned potentials proposed, and r²SCAN+rVV10, optB88-vdW and RPBE are single points on those structures. optB88-vdW is close kin to rev-vdW-DF2, so their agreement shows little. RPBE has no dispersion, so it binds large fragments too weakly, to the slab and to each other. A star marks what is adsorbed. Energies are electronic, with no zero-point energy unless they say so. PET-MAD ran with D3 dispersion. The slab is Ni42Si48, with its lowest 51 atoms held, in a cell of 1.16 nm² by 25 Å, with a dipole correction. Its k-mesh is 2×2 shifted for structures and 3×3 shifted for energies, which are extrapolated from a Gaussian smearing of 0.2 eV. Each energy had a search for lower electronic states. rev-vdW-DF2's also tested for a magnet, and the other methods have spin only where it found one. In a bond or a structure the slab's atoms are marked (s) and the layer's (l), and z is from the slab's highest atom under the layer alone. Atoms count as bonded within 1.22 times the sum of their covalent radii plus 0.1 Å, and hollows of different stacking aren't told apart. Wavenumbers are with the slab held still, so by the reduced mass the stretch of a bond to one of its atoms is too low, by up to about half where that atom is much the lighter. The layer is held still too, so the stretch of a heavy atom's bond to one of its light atoms can be several times too low. The layer's copies are spectators, and whatever the equation names is added to them. Every structure has that same count, which stay whole on the slab but are arranged anew, and its energy is taken against the layer alone, as its own search arranged it, which needn't be the lowest way. What is added can squeeze the spectators into the rest of a small cell, which can cost more than on a wide face at this coverage. Only a metal atom that is added, bare or in a complex, may bond to spectators, and not if one of its ligands is their like. Any other bond to one counts as another species, and so as another step. Whether such a layer would form, or last at a process's temperature, isn't tested here. Each reactant and product is at its lowest found, in a cell of its own with the whole layer. But SiH2Cl2* was sought by landing the free molecule, so a lower form may lie behind a barrier. A path may pass through such a form, and the values still count from the given one.", "the_layer_alone_in_rev-vdW-DF2": {"copies_by_their_bonds": {"C to 1 Ni": 6, "C to 2 Si": 2, "C to 1 Ni and 3 Si; O to 1 Si": 2}, "it_rebuilds_the_face": "It moves atoms of the slab by up to about 0.8 Å."}, "search": "The learned potential PET-MAD began 18 scans and 40 guesses with the bonds half made, tried tops in 96 further arrangements of the spectators, and refined the lowest. DFT tried 1 of its lowest paths, and a lower one may exist. Moves between sites, of the spectators too, are taken to be faster than the step.", "known_errors": ["Against 15 barriers of small molecules on Ru, Rh, Ir and NiAl, derived from measurements (three are those of functionals that match molecular beams, one of them RPBE), the mean absolute error was 0.41 eV (46% of the mean size) in rev-vdW-DF2, 0.50 (55%) in r²SCAN+rVV10, 0.35 (39%) in optB88-vdW and 0.16 (18%) in RPBE. On average rev-vdW-DF2 put the 7 from the gas 0.56 eV (77%) too low, the 5 splittings on the surface 0.29 eV (31%) too low and the 3 recombinations 0.28 eV (22%) too high. In rev-vdW-DF2, 29 differences between them of over 0.2 eV (0.87 on average) were 58% off, and 86% had the right sign. So rev-vdW-DF2 missed our pass mark (0.2 eV and 25%, with differences under 50% off and 85% right in sign). RPBE met it. Trends between faces are barely tested. No measured case had a halogen, a precursor or a large ligand, or was on Mo or a silicide.", "That check is of clean faces. Among spectators only two values were checked, water's binding among O on Ru and CO's barrier to burning among O on Rh (with 0.44 of a layer, against the measured 0.5), and the mean absolute error was 0.18 eV (20% of the mean size) in rev-vdW-DF2, 0.33 (37%) in r²SCAN+rVV10, 0.18 (21%) in optB88-vdW and 0.27 (30%) in RPBE. These are too few for a pass.", "A lower arrangement may exist. A fragment that is no step's reactant has seldom had such a start.", "Of 161 random states and tops on covered faces, a search twice as long from another seed found one lower by over 0.1 eV for 29 (18%), by 1.12 eV at most, and only a higher one for 25. It found one for 1 of the 2 that had none.", "In 14 random cases with no spin in the narrower cells, VASP's r²SCAN+rVV10 gave the saddles' heights over their two ends within 0.008 eV of this program's on average (1.0% of their mean size), and 0.04 eV at worst."], "outcome": "The top is a saddle that was converged on DFT's forces, with a negative curvature along its mode. DFT relaxations from its two sides gave the structures before and after it. Those could stop at 0.05 eV/Å, so either may be a shelf and no true minimum.", "top_above_the_reactants_eV": {"covered": {"rev-vdW-DF2": 2.98, "r²SCAN+rVV10": 3.08, "optB88-vdW": 3.26, "RPBE": 3.88, "range": "0.90 eV, 27% of their mean size (0.28 eV without RPBE)"}, "clean": {"rev-vdW-DF2": 0.32, "r²SCAN+rVV10": 0.27, "optB88-vdW": 0.41, "RPBE": 0.51}}, "top_above_the_free_molecule_eV": {"covered": {"rev-vdW-DF2": 2.58, "r²SCAN+rVV10": 2.64, "optB88-vdW": 2.72, "RPBE": 4.31, "range": "1.73 eV, 56% of their mean size (0.14 eV without RPBE)", "signs": "agree"}, "clean": {"rev-vdW-DF2": -0.08, "r²SCAN+rVV10": -0.15, "optB88-vdW": -0.08, "RPBE": 0.72}}, "top_above_the_products_eV": {"covered": {"rev-vdW-DF2": 3.23, "r²SCAN+rVV10": 3.2, "optB88-vdW": 3.45, "RPBE": 3.65, "range": "0.45 eV, 13% of their mean size (0.25 eV without RPBE)"}, "clean": {"rev-vdW-DF2": 1.65, "r²SCAN+rVV10": 1.78, "optB88-vdW": 1.71, "RPBE": 1.72}}, "reaction_energy_eV": {"covered": {"rev-vdW-DF2": -0.25, "r²SCAN+rVV10": -0.12, "optB88-vdW": -0.19, "RPBE": 0.23, "range": "0.48 eV, 243% of their mean size (0.13 eV without RPBE)", "signs": "differ, but only by RPBE's"}, "clean": {"rev-vdW-DF2": -1.33, "r²SCAN+rVV10": -1.51, "optB88-vdW": -1.31, "RPBE": -1.21}}, "rise_of_the_top_from_the_clean_face_eV": {"rev-vdW-DF2": 2.66, "r²SCAN+rVV10": 2.79, "optB88-vdW": 2.8, "RPBE": 3.59, "range": "0.93 eV, 31% of their mean size (0.14 eV without RPBE)", "signs": "agree"}, "rates": {"about": "By transition-state theory, at kT/h over the highest in free energy of the top and the two sides, with no tunnelling, diffusion or count of equivalent paths. Where two fragments meet, a constant is per site, and is to be multiplied by both coverages. The adsorbate's atoms vibrate harmonically on a rigid slab, with imaginary modes and those under 50 cm⁻¹ raised to that, which understates the entropy of what is loosely bound. They leave out the layer's own vibrations and the entropy of its arrangements.", "°C": [200, 300, 400], "forward": {"rev-vdW-DF2_zero_point_change_to_the_top_eV": -0.05, "rev-vdW-DF2_prefactor_over_the_top_at_300_°C_per_s": "2.6e+11", "log10_rate_constant_per_s": {"rev-vdW-DF2": [-19.8, -14.3, -10.5], "r²SCAN+rVV10": [-20.8, -15.2, -11.2], "optB88-vdW": [-22.8, -16.8, -12.6], "RPBE": [-29.4, -22.3, -17.2], "range": [9.6, 8.0, 6.7], "range_without_RPBE": [3.0, 2.5, 2.1]}}, "backward": {"rev-vdW-DF2_zero_point_change_to_the_top_eV": -0.04, "rev-vdW-DF2_prefactor_over_the_top_at_300_°C_per_s": "2.8e+12", "log10_rate_constant_per_s": {"rev-vdW-DF2": [-21.6, -15.6, -11.4], "r²SCAN+rVV10": [-21.3, -15.4, -11.2], "optB88-vdW": [-24.0, -17.6, -13.1], "RPBE": [-26.1, -19.3, -14.6], "range": [4.8, 3.9, 3.4], "range_without_RPBE": [2.7, 2.2, 1.9]}}, "from_the_gas": {"about": "Of an ideal gas that is trapped at every collision, and then either leaves or takes this step, on 15 sites a nm². It assumes a free way to where the path begins, which may be a ready hole in the layer, so the real chance may be orders of magnitude lower.", "collisions_per_site_and_s_at_10_Pa": [8000.0, 7300.0, 6700.0], "log10_chance_per_collision_if_the_way_in_is_free": {"rev-vdW-DF2": [-32.3, -27.4, -23.9], "r²SCAN+rVV10": [-33.0, -27.9, -24.3], "optB88-vdW": [-33.8, -28.6, -24.9], "RPBE": [-50.7, -42.6, -36.8], "range": [18.4, 15.2, 12.9], "range_without_RPBE": [1.5, 1.2, 1.0]}}}, "in_rev-vdW-DF2": {"apart": {"SiH2Cl2*": "it lies clear of the slab", "Cl*": "Cl to 1 Si", "SiH2Cl*": "Si to 1 Si"}, "along_the_path": {"before": {"eV_against_the_top_on_the_structures_mesh": -1.44, "parting_Si2–Cl5_Å": 2.06, "bonded": "it lies clear of the slab"}, "top": {"eV_against_the_top_on_the_structures_mesh": 0.0, "parting_Si2–Cl5_Å": 2.82, "bonded": "Si to 1 Ni; H to 1 Ni; Cl to 1 Si"}, "after": {"eV_against_the_top_on_the_structures_mesh": -0.87, "parting_Si2–Cl5_Å": 4.04, "bonded": "Si to 1 Ni and 1 Si; H to 1 Ni; Cl to 1 Si"}}, "at_the_top": {"bonds_to_the_slab_Å": {"Si2–Ni(s)": [2.23], "H4–Ni(s)": [1.58], "Cl5–Si(s)": [2.29]}, "own_bonds_Å": {"Cl1–Si2": 2.04, "Si2–H3": 1.48, "Si2–H4": 1.65}, "bader_charge_e": -0.19, "bader_charges_e": {"Cl1": -0.69, "Si2": 2.09, "H3": -0.55, "H4": -0.41, "Cl5": -0.63}, "work_function_eV": {"the_layer_alone": 5.61, "with_it": 5.51}, "wavenumbers_cm-1": "176i 51 80 115 138 188 229 278 471 546 565 788 1089 1596 2188", "to_the_nearest_spectators_Å": ["H3–O(l) 2.61", "Cl5–C(l) 2.87", "Si2–C(l) 3.04"], "structure_Å": "Cl1 0.00 0.00 3.64; Si2 1.07 -0.35 1.95; H3 2.47 0.08 2.23; H4 0.02 -1.39 1.23; Cl5 2.31 -2.89 1.92; Ni(s) 0.35 -0.68 -0.13; Si(s) 2.09 -2.41 -0.31; O(l) 4.29 1.92 1.94; C(l) -0.38 -3.68 1.31; C(l) 3.29 -0.90 -0.06"}}, "notes": ["On the clean face, the saddle's mode hardly changes the reacting Si–Cl distance, so it's mainly another motion, such as a turn, a slide or an approach to the slab.", "The two faces' tops are bound in unlike ways, so their difference includes a change of path.", "In RPBE the reactant lies above the free molecule at this structure, so barriers and rates from that state mean little there."], "notes_on_the_results": {"doubts": ["SiH2Cl2*, with the layer, moves an atom of the slab by about 0.89 Å, so it doesn't simply lie on the face as that was cut.", "Cl*, with the layer, moves an atom of the slab by about 0.79 Å, so it doesn't simply lie on the face as that was cut."]}, "run_times": ["a search for a fragment's layers with the learned potential PET-MAD (132 atoms): 4,384 s on 16 vCPUs (AMD EPYC).", "anneals by molecular dynamics, and relaxations with a learned potential, and not DFT (110 atoms): 133 s on one shared H100.", "relaxations with a learned potential, and not DFT (110 atoms): 2 s on one shared H100.", "rev-vdW-DF2 relaxation of a slab in our DFT code, 5 runs (110 atoms): 96 to 243 s each on 16 vCPUs (AMD EPYC).", "rev-vdW-DF2 single point on a slab in our DFT code, with a search for lower electronic states, 3 runs (110 to 115 atoms): 34 to 666 s each on 16 vCPUs (AMD EPYC, Intel Xeon).", "a search for a fragment's poses with the learned potential PET-MAD (95 atoms): 630 s on 16 vCPUs (AMD EPYC).", "a search for a step's saddles with the learned potential PET-MAD, 2 runs (95 to 115 atoms): 1,590 to 1,776 s each on 16 vCPUs (AMD EPYC).", "a search for a fragment's poses among spectators with the learned potential PET-MAD (115 atoms): 777 s on 16 vCPUs (Intel Xeon).", "rev-vdW-DF2 search for a saddle and its ends in our DFT code, with the learned potential PET-MAD choosing the steps (115 atoms): 1,018 s on 16 vCPUs (Intel Xeon).", "r²SCAN+rVV10 single point on a slab in our DFT code, with a search for lower electronic states, 2 runs (110 to 115 atoms): 182 to 387 s each on 16 vCPUs (AMD EPYC, Intel Xeon).", "optB88-vdW single point on a slab in our DFT code, with a search for lower electronic states, 2 runs (110 to 115 atoms): 83 to 88 s each on 16 vCPUs (AMD EPYC, Intel Xeon).", "RPBE single point on a slab in our DFT code, with a search for lower electronic states, 2 runs (110 to 115 atoms): 45 to 134 s each on 16 vCPUs (AMD EPYC, Intel Xeon).", "rev-vdW-DF2 force constants of an adsorbate by finite differences in our DFT code (115 atoms): 682 s on 16 vCPUs (AMD EPYC)."]}